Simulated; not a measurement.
{"formula": "CsAsSe2", "space_group": "Pbca", "property": "point defect", "of": {"defect": "Ge on As's site"}, "method": {"name": "HSE06 supercell at one k-point, with the atoms held where r²SCAN+rVV10 left them after a search in PBEsol, and corrected for its size", "program": "VASP 6.6.1, with our DFT code for the band gap and the permittivities, and pydefect 0.10.1 for the correction", "known_error": "Twenty donors' levels were 0.13 eV from measured ones on average, but the eight deeper than 0.1 eV were 0.3 off and the worst 1.2; it binds localised holes less deeply than our study in r²SCAN, by up to 2 eV in the widest gaps."}, "notes": ["Charges from +1 to −1 were calculated, in a supercell of 64 atoms whose images lie 11.8 Å apart. There, at one mean-value k-point, away from Γ, VASP relaxed nine defect structures with PBEsol, and then, with r²SCAN+rVV10, the best at each charge that the defect held. A relaxation stops, often at its first step in the second functional, once it is predicted to gain under 4 meV more in the first or 8 meV in the second, and that gain is counted. One that runs out of steps may have up to 50 meV left. The size correction (after Kumagai and Oba) uses a static permittivity of 6.9 to 9.1 by axis.", "Only the nearest neighbours are listed, so longer bonds may be left out.", "The remaining notes are on the crystal's structure and ground state.", "A real form can lie above another if it is made at high pressure or temperature. DFT can also misrank two forms, as r²SCAN puts rutile above anatase, and hcp Co above bcc.", "The gap in r²SCAN+rVV10 is typically 20 to 30% too narrow, by our tests."], "values": {"host_band_gap_eV": 2.0, "stable_charges": [1, 0, -1], "transition_levels": [{"charges": "+1/0", "above_valence_band_eV": 0.33, "below_conduction_band_eV": 1.67}, {"charges": "0/-1", "above_valence_band_eV": 0.79, "below_conduction_band_eV": 1.21}]}, "structure": {"cell": {"a": 6.806, "b": 9.651, "c": 16.533}, "sites": [["Cs", "8c", 0.1352, 0.1953, 0.0767], ["As", "8c", 0.2379, 0.0294, 0.2847], ["Se", "8c", 0.0155, 0.6323, 0.7153], ["Se", "8c", 0.1353, 0.029, 0.4184]], "relaxed_in": "r²SCAN+rVV10", "starting_structure": "a measured one from the Crystallography Open Database"}, "ground_state": {"method": "r²SCAN+rVV10", "program": "our DFT code", "energy_above_hull_meV_per_atom": 7, "magnetic_order": "none"}, "notes_on_the_results": {"notes": ["VASP then ran HSE06 on four of the defect's structures and on the perfect cell, with the atoms held. Those are the states that were stable in r²SCAN or might become so, and the hybrid hasn't tested any other charge. The valence-band top is the perfect cell's highest level, moved by r²SCAN's step from its k-point to the true top, and the gap of 2.0 eV is HSE06's by our DFT code.", "As the Fermi level rises through the gap, the defect's charge goes from +1 to 0, then −1. (+1/0) lies 0.33 eV above the valence-band top and 1.67 eV below the conduction-band bottom. (0/−1) lies 0.79 eV above the valence-band top and 1.21 eV below the conduction-band bottom.", "Counting from the valence-band top, the study from r²SCAN+rVV10's energies, in the same gap, has (+1/0) unsettled at 0.03 eV; (0/−1) at 0.95 eV. That study's energy at a charge of 0 isn't plain r²SCAN's, whose self-interaction tends to spread a carrier. The trapped hole's energy is taken from its orbital, as calculated in the same structure without that carrier.", "At a charge of −1, it has 3 Se at 2.38 to 2.57 Å, where As had 3 Se at 2.32 to 2.46 Å. At a charge of 0, with one unpaired electron and 72% of the atoms' spin on one Ge and two Se, it has 3 Se at 2.31 to 2.45 Å, where As had 3 Se at 2.32 to 2.46 Å. At a charge of +1, it has 3 Se at 2.22 to 2.33 Å, where As had 3 Se at 2.32 to 2.46 Å, and lies 0.7 Å off the site.", "With self-interaction taken out, the study in r²SCAN traps a hole 0.95 eV from the valence-band top, at a charge of 0. Methods can differ by half an eV or more on such a carrier, even on one structure.", "The remaining notes are on the crystal's structure and ground state.", "The crystal lies 7 meV per atom above another structure of this formula, a measured one (COD 2208447) in space group P2_1/c."]}, "run_times": {"this_property": ["Our DFT code, r²SCAN single point (32 atoms, 12 k-points): 24 s on 4 vCPUs (AMD EPYC).", "Our DFT code, r²SCAN single point (32 atoms, 40 k-points): 21 s on 16 vCPUs (AMD EPYC).", "Our DFT code, r²SCAN single point with band energies, 3 runs (32 atoms): from 23 s (12 k-points, bands at 18 k-points) to 31 s (12 k-points, bands at 39 k-points) on 16 vCPUs, summing to 80 s.", "Our DFT code, HSE06 single point with band energies (32 atoms, 6 k-points, bands at 2 k-points): 4.2 min on 32 vCPUs (Intel Xeon).", "Our DFT code, r²SCAN DFPT Γ-point phonons, permittivity and Born charges with their ground state (32 atoms, 18 k-points, further k-points of its own for the field's response): 8.1 min on 16 vCPUs (Intel Xeon).", "pydefect, finite-size charge corrections, 17 runs: 2 to 6 s each on 4 vCPUs (AMD EPYC), summing to 58 s.", "Its runs, timed or not, include those on the perfect crystal, and the semilocal search for the defect's structures."]}}